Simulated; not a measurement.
{"series": "Capture at the levels of F_O–H_i in α-Al₂O₃", "what_changes": "the charge", "about": "These values are gathered from the members' own records, and the series may have further members that aren't given here. A pair of members is compared in the methods that have both. The methods disagree on it if two put it in opposite orders, each by more than any stated margin, and it's otherwise too close to tell if one is within that margin. Signs are counted likewise. A percentage is null where the mean size is within the margin. Agreement between methods doesn't show that they're right.", "quantities": [{"quantity": "the level above the valence band, in eV", "methods_and_checks": ["DFT, in supercells of 120 to 224 sites, with the screened hybrid HSE06, r²SCAN with 1/ε∞ of exact exchange (DD-r²SCAN), the middle-range hybrid HISS and plain r²SCAN. Each has its own band edges and its own curves, along the line between the two charges' minima. A small v is a vacancy. HSE06's levels passed their lab check, missing 55 measured ones, mostly in Si, Ge and GaN, by 0.13 eV on average (10% of the gap), while HISS's and r²SCAN's failed it. HSE06's differences within a host missed by 0.14 eV, nearly their own mean size, its only three in oxides were about 0.4 eV too shallow, and no gate oxide or silicon nitride was checked."], "members": [{"member": "(+3/+2)", "note": "Its own record has further notes. It's outside the gap in r²SCAN.", "HSE06": 0.12, "DD-r²SCAN": 1.17, "HISS": 0.63, "r²SCAN": -0.49}, {"member": "(+1/0)", "note": "+1 is never the stable charge. Its own record has further notes.", "HSE06": 3.95, "DD-r²SCAN": 5.11, "HISS": 4.64, "r²SCAN": 3.24}, {"member": "(-1/-2)", "note": "-1 is never the stable charge. Its own record has further notes. In F_O–H_i(-2), F has left its site.", "HSE06": 7.12, "DD-r²SCAN": 8.35, "HISS": 7.88, "r²SCAN": 6.45}], "agreement": {"margin": 0.03, "all methods": {"on_each_pair's_order": {"disagree": 0}}, "DD-r²SCAN against HSE06": {"on_each_member's_sign": {"disagree": 0}, "on_each_pair's_order": {"disagree": 0}, "mean_difference": 1.15, "mean_absolute_difference_as_percent_of_the_mean_size": 30.7, "mean_absolute_difference_in_changes_between_members_as_percent_of_their_mean_size": 2.6}, "HISS against HSE06": {"on_each_member's_sign": {"disagree": 0}, "on_each_pair's_order": {"disagree": 0}, "mean_difference": 0.653, "mean_absolute_difference_as_percent_of_the_mean_size": 17.5, "mean_absolute_difference_in_changes_between_members_as_percent_of_their_mean_size": 3.6}, "r²SCAN against HSE06": {"on_each_pair's_order": {"disagree": 0}, "mean_difference": -0.663, "mean_absolute_difference_as_percent_of_the_mean_size": 17.8, "mean_absolute_difference_in_changes_between_members_as_percent_of_their_mean_size": 1.4}}}, {"quantity": "the mean of the two charges' relaxation energies, in eV", "methods_and_checks": ["DFT, in supercells of 120 to 224 sites, with the screened hybrid HSE06, r²SCAN with 1/ε∞ of exact exchange (DD-r²SCAN), the middle-range hybrid HISS and plain r²SCAN. Each has its own band edges and its own curves, along the line between the two charges' minima. A small v is a vacancy. These missed their lab check: 20 in HSE06, mostly in GaN, were too large by 0.17 eV on average (53% of their mean), as an offset and not a factor, though changes within a host were good to 28%."], "members": [{"member": "(+3/+2)", "note": "Its own record has further notes. HSE06's and r²SCAN's rest on an extended curve.", "HSE06": 1.42, "DD-r²SCAN": 1.67, "HISS": 1.66}, {"member": "(+1/0)", "note": "+1 is never the stable charge. Its own record has further notes.", "HSE06": 2.85, "DD-r²SCAN": 3.06, "HISS": 3.09, "r²SCAN": 2.77}, {"member": "(-1/-2)", "note": "-1 is never the stable charge. Its own record has further notes. In F_O–H_i(-2), F has left its site. r²SCAN's rests on an extended curve.", "HSE06": 2.06, "DD-r²SCAN": 2.24, "HISS": 2.29, "r²SCAN": 2.04}]}, {"quantity": "the classical barrier to capturing an electron, in eV, where the level is in the gap and the curves give one under 2.5", "methods_and_checks": ["DFT, in supercells of 120 to 224 sites, with the screened hybrid HSE06, r²SCAN with 1/ε∞ of exact exchange (DD-r²SCAN), the middle-range hybrid HISS and plain r²SCAN. Each has its own band edges and its own curves, along the line between the two charges' minima. A small v is a vacancy. These missed their lab check: half of 16 in HSE06 were 0.12 to 2.3 eV where the measured activation energy is under 0.09, so a high one doesn't show that the real capture is slow."], "members": [{"member": "(+3/+2)", "note": "Its own record has further notes. HSE06's is over 2.5."}, {"member": "(+1/0)", "note": "+1 is never the stable charge. Its own record has further notes."}, {"member": "(-1/-2)", "note": "-1 is never the stable charge. Its own record has further notes. In F_O–H_i(-2), F has left its site.", "DD-r²SCAN": 0.03, "HISS": 0.07}]}, {"quantity": "the classical barrier to capturing a hole, in eV, where the level is in the gap and the curves give one under 2.5", "methods_and_checks": ["DFT, in supercells of 120 to 224 sites, with the screened hybrid HSE06, r²SCAN with 1/ε∞ of exact exchange (DD-r²SCAN), the middle-range hybrid HISS and plain r²SCAN. Each has its own band edges and its own curves, along the line between the two charges' minima. A small v is a vacancy. These missed their lab check: half of 16 in HSE06 were 0.12 to 2.3 eV where the measured activation energy is under 0.09, so a high one doesn't show that the real capture is slow."], "members": [{"member": "(+3/+2)", "note": "Its own record has further notes.", "DD-r²SCAN": 0.03}, {"member": "(+1/0)", "note": "+1 is never the stable charge. Its own record has further notes. r²SCAN's rests on an extended curve.", "r²SCAN": 0.02}, {"member": "(-1/-2)", "note": "-1 is never the stable charge. Its own record has further notes. In F_O–H_i(-2), F has left its site. HSE06's is over 2.5."}]}]}